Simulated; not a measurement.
{"formula": "Cu2HgSiSe3S", "space_group": "Cm", "property": "point defect", "of": {"defect": "S vacancy"}, "method": {"name": "HSE06 supercell at one k-point, with the atoms held where r²SCAN left them after a search in PBEsol, and corrected for its size", "program": "VASP 6.6.1, with our DFT code for the band gap and the permittivities, our DFT code for the step to the valence-band top, and pydefect 0.10.1 for the correction", "known_error": "Seven anion vacancies' levels were 0.5 eV from measured ones on average. Any check of this hybrid's levels against measurement, here or in the notes, used r²SCAN's step from the supercell's highest filled level to the valence-band top. None was repeated with the hybrid's own step, which is used here. That step is calculated in our DFT code, and is taken to be the same in VASP."}, "notes": ["Charges from +2 to −2 were calculated, in a supercell of 48 atoms whose images lie 10.5 Å apart. There, at one mean-value k-point, away from Γ, VASP relaxed 14 defect structures with PBEsol, and then, with r²SCAN, the best at each charge that the defect held. A relaxation stops, often at its first step in the second functional, once it is predicted to gain under 4 meV more in the first or 8 meV in the second, and that gain is counted. One that runs out of steps may have up to 50 meV left. The size correction (after Kumagai and Oba) uses a static permittivity of 11.7 to 16.2 by axis, from our DFT code's perturbation theory with r²SCAN. That functional gives this crystal a direct gap of only 0.37 eV, so the permittivity is a rough one, from a coarse k-mesh that avoids the points of high symmetry.", "The remaining notes are on the crystal's structure and ground state.", "r²SCAN puts Cu's and Ag's filled d levels too high, so such a compound's gap is typically 0.6 to 1.1 eV too narrow, and can close."], "caution": "Some of these results are doubtful; see the notes after them.", "structure": {"cell": {"a": 8.026, "b": 8.051, "c": 6.669, "beta": 126.51}, "sites": [["Cu", "4b", 0, 0.2351, 0], ["Hg", "2a", 0.501, 0, 0.4883], ["Si", "2a", 1.0006, 0, 0.4774], ["Se", "2a", 0.6435, 0, 0.2122], ["Se", "4b", 0.1289, 0.2204, 0.7511], ["S", "2a", 0.0912, 0, 0.2314]], "relaxed_in": "r²SCAN", "starting_structure": "a calculated one from the Open Quantum Materials Database"}, "values": {"host_band_gap_eV": 1.08, "stable_charges": [2, 0, -1], "transition_levels": [{"charges": "+2/0", "above_valence_band_eV": 0.17, "below_conduction_band_eV": 0.91}, {"charges": "0/-1", "above_valence_band_eV": 1.05, "below_conduction_band_eV": 0.02}]}, "ground_state": {"method": "r²SCAN", "program": "our DFT code", "energy_above_hull_meV_per_atom": 11, "magnetic_order": "none"}, "notes_on_the_results": {"notes": ["VASP then ran HSE06 on five of the defect's structures and on the perfect cell, with the atoms held. Those are the states that were stable in r²SCAN or might become so, and the hybrid hasn't tested any other charge. The valence-band top is the perfect cell's highest level, moved by HSE06's own step from its k-point to the true top, and the gap of 1.1 eV is HSE06's by our DFT code. These values leave out spin–orbit coupling, which narrows the ground state's gap by 0.02 eV. The step from the perfect cell's highest filled level to the valence-band top is 0.28 eV, by two HSE06 runs in our DFT code on r²SCAN's structures: the perfect supercell at its one k-point, and the crystal's own cell on a k-mesh. Having only one k-point shifts that level, usually downwards through the exact exchange, and counting the step from it cancels that error.", "As the Fermi level rises through the gap, the defect's charge goes from +2 to 0, then −1. (+2/0) lies 0.17 eV above the valence-band top and 0.91 eV below the conduction-band bottom. It takes more than one electron at once (negative U), and there the charge +1 lies 0.64 eV higher. (0/−1) lies 1.05 eV above the valence-band top and 0.02 eV below the conduction-band bottom.", "Counting from the valence-band top, the study from r²SCAN's energies, in the same gap, has (+2/0) at 0.09 eV.", "At a charge of +2, one Si atom nearby moves 1.2 Å away from the site, and then has 3 Se at 2.24 to 2.27 Å and 1 Cu at 2.57 Å. At a charge of 0, one Hg atom nearby moves 2.2 Å, into the empty site, and then has 1 Si at 2.61 Å and 2 Cu at 2.72 to 3.18 Å. At a charge of −1, with one unpaired electron and 46% of the atoms' spin on one Si and one Hg, one Hg atom nearby moves 2.3 Å, into the empty site, and then has 1 Si at 2.67 Å and 2 Cu at 2.73 Å.", "That near the valence-band top, and at so high a charge, (+2/0) may not lie in the gap at all, given the error of the correction for the cell's size.", "At a charge of 0 and −1 it has in effect become Hg on S's site beside a vacancy of Hg. No barrier to that change was calculated, so a plain vacancy may persist, with other levels. Only the nearest neighbours are listed, so longer bonds may be left out.", "The level (0/−1) lies so near the conduction-band bottom that the charge −1 may not be stable."]}, "run_times": {"this_property": ["Our DFT code, r²SCAN single point (8 atoms, 60 k-points): 10 s on 4 vCPUs (AMD EPYC).", "Our DFT code, HSE06 single point with band energies (8 atoms, 100 k-points, bands at 3 k-points): 93 s on 16 vCPUs (AMD EPYC).", "Our DFT code, r²SCAN single point with band energies (8 atoms, 5×5×5 k-mesh, bands at 4 k-points): 16 s on 4 vCPUs (AMD EPYC).", "Our DFT code, r²SCAN DFPT permittivity and Born charges with their ground state (8 atoms, 60 k-points): 2.7 min on 16 vCPUs (AMD EPYC).", "Our DFT code, r²SCAN DFPT Γ-point phonons with their ground state (8 atoms, 60 k-points): 16 min on 16 vCPUs (AMD EPYC).", "pydefect, finite-size charge corrections, 19 runs: 2 to 3 s each on 4 vCPUs, summing to 45 s.", "Our DFT code, HSE06 single point of the perfect supercell for the step to the valence-band top (48 atoms, 1 k-point): 28 s on 16 vCPUs (Intel Xeon).", "Our DFT code, HSE06 single point with band edges for the step to the valence-band top (8 atoms, 125 k-points): 32 s on 16 vCPUs (Intel Xeon).", "Its runs, timed or not, include those on the perfect crystal, and the semilocal search for the defect's structures."]}}